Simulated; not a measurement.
{"formula": "Hf3Fe5P4", "space_group": "Pm", "property": "band gap", "method": {"name": "HSE06, without phonons or spin–orbit coupling", "program": "dft", "known_error": "In our tests HSE06 closed several narrow gaps, of up to 0.3 eV, and an optical one of 0.75 eV. A zero can also be false where the real crystal has a lower symmetry."}, "notes": ["The run keeps the crystal's symmetry, so it could miss a gap that needs orbitals or charges to order.", "The remaining notes are on the crystal's structure and ground state.", "r²SCAN puts the magnetic metals Cr, Fe and Co too low in energy beside many of their compounds, so one that has been made can seem unstable, most of all where that element is among its competing phases.", "In square sheets of Fe in tetrahedra, r²SCAN gives moments that are too large, and often a gap. Real crystals with such sheets are mostly metals, with smaller moments or, as in FeSe and LiFeAs, no magnetic order.", "r²SCAN can give a metal moments that are too large, or that the real one lacks, and can choose the wrong order."], "caution": "Some of these results are doubtful; see the notes after them.", "values": {"band_gap_eV": 0.0}, "structure": {"cell": {"a": 6.18, "b": 3.639, "c": 7.111, "beta": 92.14}, "sites": [["Hf", "1a", 0, 0, 0], ["Hf", "1a", 0.4907, 0, 0.8467], ["Hf", "1b", 0.548, 0.5, 0.4812], ["Fe", "1a", 0.3807, 0, 0.2245], ["Fe", "1a", 0.8869, 0, 0.6022], ["Fe", "1b", 0.0505, 0.5, 0.33], ["Fe", "1b", 0.1589, 0.5, 0.7215], ["Fe", "1b", 0.6712, 0.5, 0.1121], ["P", "1a", 0.2444, 0, 0.5198], ["P", "1a", 0.7509, 0, 0.2873], ["P", "1b", 0.3047, 0.5, 0.0612], ["P", "1b", 0.7892, 0.5, 0.8029]], "relaxed_in": "r²SCAN", "starting_structure": "a guess, made by putting other elements into another crystal's structure, and relaxing or resizing it with learned potentials"}, "ground_state": {"method": "r²SCAN", "program": "dft", "energy_above_hull_meV_per_atom": 46, "band_gap_eV": 0.0, "band_gap_with_spin_orbit_eV": 0.0, "magnetic_order": "antiferromagnetic"}, "notes_on_the_results": {"notes": ["The moments change markedly in HSE06: one on Fe is 2.10 μB, against 1.04 μB in r²SCAN.", "In a metal a hybrid usually overstates the moments of d electrons, so the larger moment needn't be the right one.", "The remaining notes are on the crystal's structure and ground state.", "Against the structure on which the magnetic orders were first compared, the lowest one's relaxation shifts atoms by up to 0.06 Å."]}, "run_times": {"this_property": ["HSE06 single point with band energies (24 atoms, 70 k-points, bands at 12 k-points, spin-polarised): 3.7 min on 32 vCPUs (Intel Xeon).", "HSE06 single point (24 atoms, 70 k-points, spin-polarised): 8.6 min on 16 vCPUs (Intel Xeon).", "Together these used 4.3 vCPU-hours."]}}